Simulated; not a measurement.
{"formula": "Th2Se5", "space_group": "Pbcn", "property": "electric field gradients and quadrupole couplings", "method": {"name": "r²SCAN", "program": "dft", "known_error": "In our tests on 74 crystals, 83 quadrupole couplings of various elements lay typically 10% from the measured ones, and within 25% four times in five, though small ones can be far off."}, "notes": ["The gradients are for atoms at rest. Vzz is the tensor's principal value of largest size. A coupling is the size of eQVzz/h, for the isotope's tabulated quadrupole moment Q (Stone, IAEA, INDC(NDS)-0833, 2021). A site's number counts its element's sites in the structure's order.", "Spin–orbit coupling is left out, which can move the gradients at and beside Th. In our tests it moved some heavy elements' by next to nothing, and Bi's in Bi₂Se₃ by over half.", "We haven't compared a gradient at Th with measurement, so the known error doesn't cover it."], "structure": {"cell": {"a": 8.029, "b": 10.722, "c": 8.041}, "sites": [["Th", "8d", 0.262, 0.1471, -0.0129], ["Se", "4c", 0, 0.7496, 0.25], ["Se", "8d", 0.11, 0.1021, 0.3596], ["Se", "8d", 0.1325, 0.3927, 0.1162]], "relaxed_in": "r²SCAN", "starting_structure": "a measured one from the Crystallography Open Database"}, "values": {"sites": {"Th": {"Vzz_1e21_V_per_m2": 13.7, "asymmetry": 0.63, "Vzz_axis": "at 71° to its shortest bond (to Se)", "isotope": "229Th", "quadrupole_coupling_size_MHz": 1030, "highest_NQR_line_MHz": 290}, "Se1": {"Vzz_1e21_V_per_m2": -5.69, "asymmetry": 0.05}, "Se2": {"Vzz_1e21_V_per_m2": 39.7, "asymmetry": 0.06}, "Se3": {"Vzz_1e21_V_per_m2": 8.78, "asymmetry": 0.04}}}, "ground_state": {"method": "r²SCAN", "program": "dft", "energy_above_hull_meV_per_atom": 0, "magnetic_order": "none"}, "notes_on_the_results": {"notes": ["The remaining notes are on the crystal's structure and ground state.", "At its size, the gap in r²SCAN is typically 20 to 40% too narrow, by our tests, and can be under half the real one."]}, "run_times": {"this_property": ["r²SCAN single point with electric field gradients (28 atoms, 72 k-points): 20 s on 16 vCPUs (AMD EPYC)."]}}